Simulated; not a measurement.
{"formula": "Sc2VFe3", "space_group": "P6_3/mmc", "property": "orbital make-up of the electronic states", "method": {"name": "r²SCAN, with Löwdin's projections of the states", "program": "our DFT code", "known_error": "In our tests on 61 crystals, our DFT code and VASP agreed within 0.05 eV on a centre and 1 point on a share nine times in ten, but another choice of orbitals often changes a share by 10 to 60% of itself, and typically moves a centre by 0.1 eV, or by 0.3 for an early metal's d and 0.7 for a metal's p."}, "notes": ["Our DFT code projects the states on free atoms' orbitals, made orthogonal by Löwdin's method, and our own script averages over energy, so counts and shares are approximate.", "A shell's centre is the mean energy of the middle 80% of its filled states, over all its element's atoms, and its marks are the means around their 10% and 90% points. Its count includes its share of the bonds, so a formally empty shell has one too.", "Energies are from the Fermi level, and states are counted down to −12 eV, or −17 for Sc 3d and V 3d. A shell may have gaps between its marks, so its centre is a mean and needn't be a level. Weight in a distant band can pull a mark far out, and the centre too.", "Densities of states are of both spins, and are converged to about 5%, except beside narrow peaks and in dips. Those at the Fermi level are averaged over about 0.1 eV, so beside a steep edge they take in its tail.", "The rest of the states lies in shells that aren't named, such as most elements' outer s, or in no orbital, as between the atoms. Most metals' empty p shells aren't projected on, so their neighbours' counts and shares take in part of that weight.", "The d shell of Sc is wide enough to take in part of the neighbours' states, so its weight in the filled states and at the Fermi level can be too high.", "The remaining notes are on the crystal's structure and ground state.", "r²SCAN puts the magnetic metals Cr, Fe and Co too low in energy beside many of their compounds, so one that has been made can seem unstable, most of all where that element is among its competing phases.", "r²SCAN can give a metal moments that are too large, or that the real one lacks, and can choose the wrong order."], "structure": {"cell": {"a": 5.098, "c": 8.135}, "sites": [["Sc", "4f", "1/3", "2/3", 0.0646], ["V", "2a", 0, 0, 0], ["Fe", "6h", 0.8282, 0.6564, 0.25]], "relaxed_in": "r²SCAN", "starting_structure": "a calculated one from the Alexandria database"}, "values": {"filled_shells": {"Sc 3d": {"electrons_per_atom": 1.9, "centre_eV": -1.67, "lower_mark_eV": -3.7, "upper_mark_eV": -0.4}, "V 3d": {"electrons_per_atom": 3.9, "centre_eV": -2.0, "lower_mark_eV": -3.4, "upper_mark_eV": -0.7}, "Fe 3d": {"electrons_per_atom": 6.8, "centre_eV": -2.46, "lower_mark_eV": -3.8, "upper_mark_eV": -0.8}}, "states_at_the_fermi_level_per_eV_per_atom": 0.74, "mean_states_per_eV_per_atom_in_ranges_from_the_fermi_level": {"−1.5 to 0 eV": 1.12, "−0.3 to 0 eV": 0.6, "0 to 0.3 eV": 0.69, "0 to 1.5 eV": 1.03}, "shares_at_the_fermi_level_percent": {"Fe 3d": 33, "Sc 3d": 25, "V 3d": 21, "the rest": 21}, "states_at_the_fermi_level_per_eV_per_atom_of_its_element": {"Sc 3d": 0.55, "V 3d": 0.94, "Fe 3d": 0.49}}, "ground_state": {"method": "r²SCAN", "program": "our DFT code", "energy_above_hull_meV_per_atom": 5, "magnetic_order": "ferrimagnetic"}, "notes_on_the_results": {"notes": ["Within 1.5 eV of the Fermi level the density of states, per eV and atom and averaged over about 0.1 eV, is highest (1.62) at −0.90 eV. Within 1.5 eV of the Fermi level it is lowest (0.50) at −0.25 eV."]}, "run_times": {"this_property": ["Our DFT code, r²SCAN single point with density of states (12 atoms, 320 k-points, 1,800-point k-mesh for the density of states, spin-polarised): 32 s on 16 vCPUs (AMD EPYC)."]}}